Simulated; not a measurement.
{"series": "C on Sb's site in different crystals, at a charge of −1, as a scatterer of heat", "what_changes": "the host, in order of its own conductivity", "about": "These values are gathered from the members' own records, and the series may have further members that aren't given here. A pair of members is compared in the methods that have both. The methods disagree on it if two put it in opposite orders, each by more than any stated margin, and it's otherwise too close to tell if one is within that margin. Signs are counted likewise. A percentage is null where the mean size is within the margin. Agreement between methods doesn't show that they're right.", "quantities": [{"quantity": "the thermal resistivity that 1e20 defects per cm³ add at 300 K, in m K/kW", "methods_and_checks": ["Each value is from VASP's force constants in that method, our T-matrix for one defect, and phono3py's Boltzmann equation, with our own sum over the three lowest branches. HSE06 and PBEsol take part of their force constants from r²SCAN, so the three aren't independent. Scattering by free carriers is left out, and for dopants that give them the measured added resistivity is typically four times r²SCAN's. For other impurities r²SCAN's is typically off by a factor of 1.6, either way. Both missed our pass mark of 1.5. Defects nearly always lower the conductivity, so the tally of signs says little here."]}, {"quantity": "the fall in the conductivity, as a mean over directions, at 300 K with 1e20 defects per cm³, in per cent", "methods_and_checks": ["Each value is from VASP's force constants in that method, our T-matrix for one defect, and phono3py's Boltzmann equation, with our own sum over the three lowest branches. HSE06 and PBEsol take part of their force constants from r²SCAN, so the three aren't independent. Scattering by free carriers is left out, and for dopants that give them the measured added resistivity is typically four times r²SCAN's. For other impurities r²SCAN's is typically off by a factor of 1.6, either way. Both missed our pass mark of 1.5. Defects nearly always lower the conductivity, so the tally of signs says little here."]}, {"quantity": "the guest's mean stiffness against being moved alone, as a change in per cent from that of the atom that it replaces", "methods_and_checks": ["Each value is from VASP's force constants in that method, our T-matrix for one defect, and phono3py's Boltzmann equation, with our own sum over the three lowest branches. HSE06 and PBEsol take part of their force constants from r²SCAN, so the three aren't independent. Scattering by free carriers is left out, and for dopants that give them the measured added resistivity is typically four times r²SCAN's. For other impurities r²SCAN's is typically off by a factor of 1.6, either way. Both missed our pass mark of 1.5."]}]}